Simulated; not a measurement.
{"series": "XPS lines: interstitial H in a stack of amorphous HfO₂ on monolayer WSe₂, by its depth at interface 1, monolayer WSe₂ under amorphous HfO₂", "what_changes": "its depth. The atom with the hole differs too, as each member says", "about": "These values are gathered from the members' own records, and the series may have further members that aren't given here. A pair of members is compared in the methods that have both. The methods disagree on it if two put it in opposite orders, each by more than any stated margin, and it's otherwise too close to tell if one is within that margin. Signs are counted likewise. A percentage is null where the mean size is within the margin. Agreement between methods doesn't show that they're right.", "quantities": [{"quantity": "the change that the defect makes in an atom's Hf 4f binding energy, in eV, with the defect in charge −1", "methods_and_checks": ["XPS binding energies by ΔSCF in VASP 6.6.1, with plane waves to 420 eV and PAW potentials, in the screened hybrid HSE06, the meta-GGA r²SCAN and the GGA PBEsol, each self-consistent. A binding energy is the total energy with one core electron taken from one atom, less the ground state's, with the atoms held. The valence electrons relax about the hole. The hole is spherical and has no spin, and the other core electrons are frozen, so there are no multiplets, spin–orbit splittings, satellites or widths. The structures were relaxed beforehand in our DFT code's HSE06 with D3(BJ). The runs have the one k-point (¼, ¼, ¼). The electron leaves the cell, and the hole's periodic images are removed by this study's own solution of Komsa and Pasquarello's model, with the layers' calculated optical permittivities. That leaves a lone hole at its nearest interface, with the thick layer on each side going on for ever, and with any layer of under 8.5 Å between them as it is. No layer has free carriers. That model has 0.9 Å of vacuum on each side of the monolayer, which best fitted the calculated potential about holes in such stacks. The defect has the lowest form that a search found near its site, from starts that were built by rule or proposed by learned potentials. It's named as it was built, and its bonds show what it became. Only a few of the added and near atoms have a hole. Most near ones were picked for a bond to an added atom or for the largest change of their potential in our DFT code, so they aren't typical. Each charge has the spin that a search for lower electronic states found in our DFT code, and keeps it with the hole. Of the charges that stayed at the defect, those given are up to three that HSE06 has lowest as the Fermi level crosses the gap of monolayer WSe₂, with the one at its top, and the neutral one of a bare O vacancy. None under −4 was tried, and those over +4 only for some impurities and added protons. The defect's own images are removed by that model too, with static permittivities, and its cell is lined up with the clean stack at the far atoms. Each binding energy is calculated as a difference from the same line in a gas. A shift uses no measured value. The valence edge of monolayer WSe₂ is the lone sheet's, at the layer's middle in the clean stack, in each functional's own bands, and a crystal's includes spin–orbit coupling. Its distance from this cell's last filled level is our DFT code's, with r²SCAN's for PBEsol. A measurement from the Fermi level is higher by that level's height over the edge. Against measurements, this study's HSE06 values (r²SCAN's at metals) were off on average by 0.32 eV (28.4%) in 55 shifts of atoms at interfaces or defects (with the right sign in 50 of the 51 of 0.3 eV or more), 0.33 eV (12.1%) in 16 shifts between layers (with the right sign in 16 of the 16 of 0.3 eV or more) and 0.42 eV (42% of a typical shift of 1 eV) in 38 lines counted from another element's or from a metal's Fermi level. Our marks are 25% with nine right signs in ten for each of the first two groups, and 0.5 eV for the third. By those, the first misses. Without GeO₂'s values, whose miss led us to change Ge's PAW file, the first group was 0.29 eV (26.6%) off, and the first misses. 49 more measured values have no calculated one. A measured peak's assignment to a bonding is itself often inferred, and some were measured on another shell, as Ga's and Ge's 3d. As a test of the frozen core, HSE06's shifts between gas molecules were set against all-electron ΔSCF in PySCF: Hf 4f was, on average over 3 shifts, 0.29 eV (21%) too large. Each value is one atom's, in one small model, and atoms of one bonding differ by a few tenths of an eV in a glass. The core is frozen but for the hole."], "members": [{"member": "interstitial H, 1.2 Å into the amorphous HfO₂ from interface 1: Hf74, bonded to the added H, with bonds to six O and one H", "HSE06": -1.08, "r²SCAN": -1.0, "PBEsol": -0.93}, {"member": "interstitial H, 6.6 Å into the amorphous HfO₂ from interface 2: Hf62, bonded to the added H, with bonds to five O and one H", "note": "With the defect in charge −1, 4 bonds beyond the defect's own atoms have formed or broken, so the changes include a rearrangement of the stack.", "HSE06": -0.8, "r²SCAN": -0.77, "PBEsol": -0.72}], "agreement": {"margin": 0.1, "all methods": {"on_each_member's_sign": {"agree": 2, "disagree": 0}, "on_each_pair's_order": {"agree": 1, "disagree": 0}}, "r²SCAN against HSE06": {"on_each_member's_sign": {"agree": 2, "disagree": 0}, "on_each_pair's_order": {"agree": 1, "disagree": 0}, "mean_difference": 0.055, "mean_absolute_difference_as_percent_of_the_mean_size": 5.9, "mean_absolute_difference_in_changes_between_members_as_percent_of_their_mean_size": 17.9}, "PBEsol against HSE06": {"on_each_member's_sign": {"agree": 2, "disagree": 0}, "on_each_pair's_order": {"agree": 1, "disagree": 0}, "mean_difference": 0.115, "mean_absolute_difference_as_percent_of_the_mean_size": 12.2, "mean_absolute_difference_in_changes_between_members_as_percent_of_their_mean_size": 25.0}}}, {"quantity": "the change that the defect makes in an atom's O 1s binding energy, in eV, with the defect in charge −1", "methods_and_checks": ["XPS binding energies by ΔSCF in VASP 6.6.1, with plane waves to 420 eV and PAW potentials, in the screened hybrid HSE06, the meta-GGA r²SCAN and the GGA PBEsol, each self-consistent. A binding energy is the total energy with one core electron taken from one atom, less the ground state's, with the atoms held. The valence electrons relax about the hole. The hole is spherical and has no spin, and the other core electrons are frozen, so there are no multiplets, spin–orbit splittings, satellites or widths. The structures were relaxed beforehand in our DFT code's HSE06 with D3(BJ). The runs have the one k-point (¼, ¼, ¼). The electron leaves the cell, and the hole's periodic images are removed by this study's own solution of Komsa and Pasquarello's model, with the layers' calculated optical permittivities. That leaves a lone hole at its nearest interface, with the thick layer on each side going on for ever, and with any layer of under 8.5 Å between them as it is. No layer has free carriers. That model has 0.9 Å of vacuum on each side of the monolayer, which best fitted the calculated potential about holes in such stacks. The defect has the lowest form that a search found near its site, from starts that were built by rule or proposed by learned potentials. It's named as it was built, and its bonds show what it became. Only a few of the added and near atoms have a hole. Most near ones were picked for a bond to an added atom or for the largest change of their potential in our DFT code, so they aren't typical. Each charge has the spin that a search for lower electronic states found in our DFT code, and keeps it with the hole. Of the charges that stayed at the defect, those given are up to three that HSE06 has lowest as the Fermi level crosses the gap of monolayer WSe₂, with the one at its top, and the neutral one of a bare O vacancy. None under −4 was tried, and those over +4 only for some impurities and added protons. The defect's own images are removed by that model too, with static permittivities, and its cell is lined up with the clean stack at the far atoms. Each binding energy is calculated as a difference from the same line in a gas, and put on an absolute scale by the measured O 1s at 539.9 eV in H₂O (as given in Huang, J. Chem. Theory Comput., 20, 7990, 2024). A shift uses no measured value. The valence edge of monolayer WSe₂ is the lone sheet's, at the layer's middle in the clean stack, in each functional's own bands, and a crystal's includes spin–orbit coupling. Its distance from this cell's last filled level is our DFT code's, with r²SCAN's for PBEsol. A measurement from the Fermi level is higher by that level's height over the edge. Against measurements, this study's HSE06 values (r²SCAN's at metals) were off on average by 0.32 eV (28.4%) in 55 shifts of atoms at interfaces or defects (with the right sign in 50 of the 51 of 0.3 eV or more), 0.33 eV (12.1%) in 16 shifts between layers (with the right sign in 16 of the 16 of 0.3 eV or more) and 0.42 eV (42% of a typical shift of 1 eV) in 38 lines counted from another element's or from a metal's Fermi level. Our marks are 25% with nine right signs in ten for each of the first two groups, and 0.5 eV for the third. By those, the first misses. Without GeO₂'s values, whose miss led us to change Ge's PAW file, the first group was 0.29 eV (26.6%) off, and the first misses. 49 more measured values have no calculated one. A measured peak's assignment to a bonding is itself often inferred, and some were measured on another shell, as Ga's and Ge's 3d. Of the shifts in the first two groups, O's 12 were 0.50 eV (32.1%) off. As a test of the frozen core, HSE06's shifts between gas molecules were set against all-electron ΔSCF in PySCF: O 1s was, on average over 15 shifts, 0.02 eV (1%) off. Each value is one atom's, in one small model, and atoms of one bonding differ by a few tenths of an eV in a glass. The core is frozen but for the hole."], "members": [{"member": "interstitial H, 1.2 Å into the amorphous HfO₂ from interface 1: O159, 2.6 Å from the defect's centre, with bonds to two Hf and one H", "HSE06": -0.56, "r²SCAN": -0.52, "PBEsol": -0.48}, {"member": "interstitial H, 1.2 Å into the amorphous HfO₂ from interface 1: O162, 5.1 Å from the defect's centre, with bonds to three Hf", "HSE06": -0.24, "r²SCAN": -0.23, "PBEsol": -0.22}, {"member": "interstitial H, 6.6 Å into the amorphous HfO₂ from interface 2: O110, 4.0 Å from the defect's centre, with bonds to four Hf", "note": "With the defect in charge −1, 4 bonds beyond the defect's own atoms have formed or broken, so the changes include a rearrangement of the stack.", "HSE06": -0.08, "r²SCAN": -0.08, "PBEsol": -0.08}, {"member": "interstitial H, 6.6 Å into the amorphous HfO₂ from interface 2: O142, 2.7 Å from the defect's centre, with bonds to three Hf", "note": "With the defect in charge −1, 4 bonds beyond the defect's own atoms have formed or broken, so the changes include a rearrangement of the stack.", "HSE06": -0.1, "r²SCAN": -0.1, "PBEsol": -0.09}], "agreement": {"margin": 0.1, "all methods": {"on_each_member's_sign": {"agree": 2, "disagree": 0, "too_close_to_tell": 2}, "on_each_pair's_order": {"agree": 5, "disagree": 0, "too_close_to_tell": 1}}, "r²SCAN against HSE06": {"on_each_member's_sign": {"agree": 2, "disagree": 0, "too_close_to_tell": 2}, "on_each_pair's_order": {"agree": 5, "disagree": 0, "too_close_to_tell": 1}, "mean_difference": 0.0125, "mean_absolute_difference_as_percent_of_the_mean_size": 5.1, "mean_absolute_difference_in_changes_between_members_as_percent_of_their_mean_size": 8.2}, "PBEsol against HSE06": {"on_each_member's_sign": {"agree": 2, "disagree": 0, "too_close_to_tell": 2}, "on_each_pair's_order": {"agree": 5, "disagree": 0, "too_close_to_tell": 1}, "mean_difference": 0.0275, "mean_absolute_difference_as_percent_of_the_mean_size": 11.2, "mean_absolute_difference_in_changes_between_members_as_percent_of_their_mean_size": 15.8}}}, {"quantity": "the change that the defect makes in an atom's Hf 4f binding energy, in eV, with the defect in charge +1", "methods_and_checks": ["XPS binding energies by ΔSCF in VASP 6.6.1, with plane waves to 420 eV and PAW potentials, in the screened hybrid HSE06, the meta-GGA r²SCAN and the GGA PBEsol, each self-consistent. A binding energy is the total energy with one core electron taken from one atom, less the ground state's, with the atoms held. The valence electrons relax about the hole. The hole is spherical and has no spin, and the other core electrons are frozen, so there are no multiplets, spin–orbit splittings, satellites or widths. The structures were relaxed beforehand in our DFT code's HSE06 with D3(BJ). The runs have the one k-point (¼, ¼, ¼). The electron leaves the cell, and the hole's periodic images are removed by this study's own solution of Komsa and Pasquarello's model, with the layers' calculated optical permittivities. That leaves a lone hole at its nearest interface, with the thick layer on each side going on for ever, and with any layer of under 8.5 Å between them as it is. No layer has free carriers. That model has 0.9 Å of vacuum on each side of the monolayer, which best fitted the calculated potential about holes in such stacks. The defect has the lowest form that a search found near its site, from starts that were built by rule or proposed by learned potentials. It's named as it was built, and its bonds show what it became. Only a few of the added and near atoms have a hole. Most near ones were picked for a bond to an added atom or for the largest change of their potential in our DFT code, so they aren't typical. Each charge has the spin that a search for lower electronic states found in our DFT code, and keeps it with the hole. Of the charges that stayed at the defect, those given are up to three that HSE06 has lowest as the Fermi level crosses the gap of monolayer WSe₂, with the one at its top, and the neutral one of a bare O vacancy. None under −4 was tried, and those over +4 only for some impurities and added protons. The defect's own images are removed by that model too, with static permittivities, and its cell is lined up with the clean stack at the far atoms. Each binding energy is calculated as a difference from the same line in a gas. A shift uses no measured value. The valence edge of monolayer WSe₂ is the lone sheet's, at the layer's middle in the clean stack, in each functional's own bands, and a crystal's includes spin–orbit coupling. Its distance from this cell's last filled level is our DFT code's, with r²SCAN's for PBEsol. A measurement from the Fermi level is higher by that level's height over the edge. Against measurements, this study's HSE06 values (r²SCAN's at metals) were off on average by 0.32 eV (28.4%) in 55 shifts of atoms at interfaces or defects (with the right sign in 50 of the 51 of 0.3 eV or more), 0.33 eV (12.1%) in 16 shifts between layers (with the right sign in 16 of the 16 of 0.3 eV or more) and 0.42 eV (42% of a typical shift of 1 eV) in 38 lines counted from another element's or from a metal's Fermi level. Our marks are 25% with nine right signs in ten for each of the first two groups, and 0.5 eV for the third. By those, the first misses. Without GeO₂'s values, whose miss led us to change Ge's PAW file, the first group was 0.29 eV (26.6%) off, and the first misses. 49 more measured values have no calculated one. A measured peak's assignment to a bonding is itself often inferred, and some were measured on another shell, as Ga's and Ge's 3d. As a test of the frozen core, HSE06's shifts between gas molecules were set against all-electron ΔSCF in PySCF: Hf 4f was, on average over 3 shifts, 0.29 eV (21%) too large. Each value is one atom's, in one small model, and atoms of one bonding differ by a few tenths of an eV in a glass. The core is frozen but for the hole."], "members": [{"member": "interstitial H, 1.7 Å into the amorphous HfO₂ from interface 1: Hf74, 4.9 Å from the defect's centre, with bonds to six O", "note": "With the defect in charge +1, 7 bonds beyond the defect's own atoms have formed or broken, so the changes include a rearrangement of the stack.", "HSE06": 0.1, "r²SCAN": 0.09, "PBEsol": 0.08}, {"member": "interstitial H, 6.7 Å into the amorphous HfO₂ from interface 2: Hf62, 3.4 Å from the defect's centre, with bonds to six O", "note": "With the defect in charge +1, 4 bonds beyond the defect's own atoms have formed or broken, so the changes include a rearrangement of the stack.", "HSE06": 0.15, "r²SCAN": 0.14, "PBEsol": 0.13}], "agreement": {"margin": 0.1, "all methods": {"on_each_member's_sign": {"agree": 1, "disagree": 0, "too_close_to_tell": 1}, "on_each_pair's_order": {"agree": 0, "disagree": 0, "too_close_to_tell": 1}}, "r²SCAN against HSE06": {"on_each_member's_sign": {"agree": 1, "disagree": 0, "too_close_to_tell": 1}, "on_each_pair's_order": {"agree": 0, "disagree": 0, "too_close_to_tell": 1}, "mean_difference": -0.01, "mean_absolute_difference_as_percent_of_the_mean_size": 8.0, "mean_absolute_difference_in_changes_between_members_as_percent_of_their_mean_size": null}, "PBEsol against HSE06": {"on_each_member's_sign": {"agree": 1, "disagree": 0, "too_close_to_tell": 1}, "on_each_pair's_order": {"agree": 0, "disagree": 0, "too_close_to_tell": 1}, "mean_difference": -0.02, "mean_absolute_difference_as_percent_of_the_mean_size": 16.0, "mean_absolute_difference_in_changes_between_members_as_percent_of_their_mean_size": null}}}, {"quantity": "the change that the defect makes in an atom's O 1s binding energy, in eV, with the defect in charge +1", "methods_and_checks": ["XPS binding energies by ΔSCF in VASP 6.6.1, with plane waves to 420 eV and PAW potentials, in the screened hybrid HSE06, the meta-GGA r²SCAN and the GGA PBEsol, each self-consistent. A binding energy is the total energy with one core electron taken from one atom, less the ground state's, with the atoms held. The valence electrons relax about the hole. The hole is spherical and has no spin, and the other core electrons are frozen, so there are no multiplets, spin–orbit splittings, satellites or widths. The structures were relaxed beforehand in our DFT code's HSE06 with D3(BJ). The runs have the one k-point (¼, ¼, ¼). The electron leaves the cell, and the hole's periodic images are removed by this study's own solution of Komsa and Pasquarello's model, with the layers' calculated optical permittivities. That leaves a lone hole at its nearest interface, with the thick layer on each side going on for ever, and with any layer of under 8.5 Å between them as it is. No layer has free carriers. That model has 0.9 Å of vacuum on each side of the monolayer, which best fitted the calculated potential about holes in such stacks. The defect has the lowest form that a search found near its site, from starts that were built by rule or proposed by learned potentials. It's named as it was built, and its bonds show what it became. Only a few of the added and near atoms have a hole. Most near ones were picked for a bond to an added atom or for the largest change of their potential in our DFT code, so they aren't typical. Each charge has the spin that a search for lower electronic states found in our DFT code, and keeps it with the hole. Of the charges that stayed at the defect, those given are up to three that HSE06 has lowest as the Fermi level crosses the gap of monolayer WSe₂, with the one at its top, and the neutral one of a bare O vacancy. None under −4 was tried, and those over +4 only for some impurities and added protons. The defect's own images are removed by that model too, with static permittivities, and its cell is lined up with the clean stack at the far atoms. Each binding energy is calculated as a difference from the same line in a gas, and put on an absolute scale by the measured O 1s at 539.9 eV in H₂O (as given in Huang, J. Chem. Theory Comput., 20, 7990, 2024). A shift uses no measured value. The valence edge of monolayer WSe₂ is the lone sheet's, at the layer's middle in the clean stack, in each functional's own bands, and a crystal's includes spin–orbit coupling. Its distance from this cell's last filled level is our DFT code's, with r²SCAN's for PBEsol. A measurement from the Fermi level is higher by that level's height over the edge. Against measurements, this study's HSE06 values (r²SCAN's at metals) were off on average by 0.32 eV (28.4%) in 55 shifts of atoms at interfaces or defects (with the right sign in 50 of the 51 of 0.3 eV or more), 0.33 eV (12.1%) in 16 shifts between layers (with the right sign in 16 of the 16 of 0.3 eV or more) and 0.42 eV (42% of a typical shift of 1 eV) in 38 lines counted from another element's or from a metal's Fermi level. Our marks are 25% with nine right signs in ten for each of the first two groups, and 0.5 eV for the third. By those, the first misses. Without GeO₂'s values, whose miss led us to change Ge's PAW file, the first group was 0.29 eV (26.6%) off, and the first misses. 49 more measured values have no calculated one. A measured peak's assignment to a bonding is itself often inferred, and some were measured on another shell, as Ga's and Ge's 3d. Of the shifts in the first two groups, O's 12 were 0.50 eV (32.1%) off. As a test of the frozen core, HSE06's shifts between gas molecules were set against all-electron ΔSCF in PySCF: O 1s was, on average over 15 shifts, 0.02 eV (1%) off. Each value is one atom's, in one small model, and atoms of one bonding differ by a few tenths of an eV in a glass. The core is frozen but for the hole."], "members": [{"member": "interstitial H, 1.7 Å into the amorphous HfO₂ from interface 1: O159, 3.3 Å from the defect's centre, with bonds to two Hf and one H", "note": "With the defect in charge +1, 7 bonds beyond the defect's own atoms have formed or broken, so the changes include a rearrangement of the stack.", "HSE06": 0.32, "r²SCAN": 0.32, "PBEsol": 0.3}, {"member": "interstitial H, 1.7 Å into the amorphous HfO₂ from interface 1: O162, bonded to the added H, with bonds to three Hf and one H", "note": "With the defect in charge +1, 7 bonds beyond the defect's own atoms have formed or broken, so the changes include a rearrangement of the stack.", "HSE06": 2.07, "r²SCAN": 2.05, "PBEsol": 1.88}, {"member": "interstitial H, 6.7 Å into the amorphous HfO₂ from interface 2: O110, 2.7 Å from the defect's centre, with bonds to three Hf", "note": "With the defect in charge +1, 4 bonds beyond the defect's own atoms have formed or broken, so the changes include a rearrangement of the stack.", "HSE06": 0.52, "r²SCAN": 0.51, "PBEsol": 0.44}, {"member": "interstitial H, 6.7 Å into the amorphous HfO₂ from interface 2: O142, bonded to the added H, with bonds to three Hf and one H", "note": "With the defect in charge +1, 4 bonds beyond the defect's own atoms have formed or broken, so the changes include a rearrangement of the stack.", "HSE06": 1.56, "r²SCAN": 1.54, "PBEsol": 1.39}], "agreement": {"margin": 0.1, "all methods": {"on_each_member's_sign": {"agree": 4, "disagree": 0}, "on_each_pair's_order": {"agree": 6, "disagree": 0}}, "r²SCAN against HSE06": {"on_each_member's_sign": {"agree": 4, "disagree": 0}, "on_each_pair's_order": {"agree": 6, "disagree": 0}, "mean_difference": -0.0125, "mean_absolute_difference_as_percent_of_the_mean_size": 1.1, "mean_absolute_difference_in_changes_between_members_as_percent_of_their_mean_size": 1.1}, "PBEsol against HSE06": {"on_each_member's_sign": {"agree": 4, "disagree": 0}, "on_each_pair's_order": {"agree": 6, "disagree": 0}, "mean_difference": -0.115, "mean_absolute_difference_as_percent_of_the_mean_size": 10.3, "mean_absolute_difference_in_changes_between_members_as_percent_of_their_mean_size": 9.5}}}]}